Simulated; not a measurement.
{"formula": "Mg2AtBr3", "space_group": "P-3m1", "property": "refractive index and optical absorption", "method": {"name": "r²SCAN+rVV10 by independent particles, moved to HSE06's gap, without excitons, local fields, phonons or spin–orbit coupling", "program": "dft", "known_error": "In our tests on 54 crystals with direct gaps over 1.2 eV, it missed the refractive index measured below the gap by 3% on average, while Abbe numbers were about a quarter too high, and absorption near the edge was often only half the measured."}, "notes": ["Local fields would lower the index and the absorption most for light polarised perpendicular to its layers. In our tests on four layered semiconductors, that index less the one within the layers was 0.2 to 0.6 too high, so a large birefringence may be half the real one, and a small one many times too small or of the wrong sign. If p, d or f levels of At form a band edge, spin–orbit coupling mixes them, which can shrink the spread between polarisations.", "The onsets rest on HSE06's gap, which is too narrow in such halides, and leave out excitons, which lower a real edge and so take back part of that error. In our tests on five, that gap lay from 1.5 eV under the measured edge of absorption to 0.3 above it.", "The remaining notes are on the crystal's structure and ground state.", "Nearly all the compounds of At from which the hull is built are copies of like elements' compounds, so a missing competing phase is likelier than usual.", "Spin–orbit coupling, left out unless a result names it, is strong in At. In our r²SCAN tests it raised four astatides' formation energies by 0.2 eV per At atom, lowered KAtF₄'s by as much, and narrowed the astatides' gaps by up to 0.9 eV.", "The gap of a halide in r²SCAN+rVV10 is typically 25 to 35% too narrow, by our tests.", "With spin–orbit coupling a gap in r²SCAN+rVV10 is usually too narrow, so it needn't be nearer the real one than the gap without."], "caution": "Some of these results are doubtful; see the notes after them.", "values": {"refractive_index_at_long_wavelengths": 1.94, "electronic_permittivity": 3.77, "refractive_index_at_589_nm": 1.99, "refractive_index_at_589_nm_by_polarisation": {"across c": 2.0, "along c": 1.98}, "birefringence_at_long_wavelengths": 0.016, "birefringence_at_589_nm": 0.018, "abbe_number": 28, "onset_of_direct_absorption_at_1_per_μm_eV": 4.62, "onset_above_band_gap_eV": 0.07, "onset_of_direct_absorption_at_10_per_μm_eV": 5.34, "direct_absorption_at_589_nm_per_μm": 0, "efficiency_of_an_ideal_solar_cell_0.5_μm_thick_by_direct_absorption_percent": 0.0}, "structure": {"cell": {"a": 7.868, "c": 6.655}, "sites": [["Mg", "1a", 0, 0, 0], ["Mg", "3e", 0.5, 0, 0], ["At", "2d", "1/3", "2/3", 0.2856], ["Br", "6i", 0.1669, 0.8331, 0.7818]], "relaxed_in": "r²SCAN+rVV10", "starting_structure": "a guess, made by putting other elements into another crystal's structure, with its cell estimated from like compounds, by learned potentials and a fit to DFT's volumes"}, "ground_state": {"method": "r²SCAN+rVV10", "program": "dft", "energy_above_hull_meV_per_atom": 19, "magnetic_order": "none"}, "notes_on_the_results": {"notes": ["Every transition is moved up by 0.33 eV, which makes the least direct gap 4.55 eV, as in HSE06. That is also its band gap.", "The transition across r²SCAN+rVV10's least direct gap, at Γ, is allowed: its Kane energy 2|p|²/m is 6.94 eV, as a mean over polarisations (10 across c and 0.00 along c). That is summed over the 4 transitions within about 0.03 eV of the lowest.", "Some polarisation reaches 1 per μm at 4.60 eV, and at 4.77 eV all of them do, a spread of 0.17 eV. By axis, it is first reached at 4.60 eV across c and 4.77 eV along c.", "Up to 12 eV, the mean ε₂, smoothed by 0.1 eV, has a peak of 7.5 at 7.9 eV.", "Spin–orbit coupling, which is left out, narrows the least direct gap by 0.66 eV, and may move the onsets by as much."]}, "run_times": {"this_property": ["HSE06 single point with band energies (12 atoms, 18 k-points, bands at 3 k-points): 34 s on 16 vCPUs (Intel Xeon).", "r²SCAN+rVV10 single point with independent-particle optics, 2 runs (12 atoms, 60 k-points): 44 s (1 k-point for the optics, 31 empty bands) and 11 min (63 empty bands, k·p interpolation between the k-points) on 4 vCPUs (Intel Xeon).", "Together these used 55 vCPU-minutes."]}}